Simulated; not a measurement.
{"formula": "SbTe2Se6", "space_group": "C2/m", "property": "electric field gradients and quadrupole couplings", "method": {"name": "r²SCAN+rVV10", "program": "dft", "known_error": "In our tests on 74 crystals, 83 quadrupole couplings of various elements lay typically 10% from the measured ones, and within 25% four times in five, though small ones can be far off."}, "notes": ["The gradients are for atoms at rest. Vzz is the tensor's principal value of largest size. A coupling is the size of eQVzz/h, for the isotope's tabulated quadrupole moment Q (Stone, IAEA, INDC(NDS)-0833, 2021). A site's number counts its element's sites in the structure's order.", "Spin–orbit coupling is left out, which can move the gradients at and beside Sb and Te. In our tests it moved some heavy elements' by next to nothing, and Bi's in Bi₂Se₃ by over half."], "caution": "Some of these results are doubtful; see the notes after them.", "structure": {"cell": {"a": 16.924, "b": 3.878, "c": 7.674, "beta": 102.02}, "sites": [["Sb", "2a", 0, 0, 0], ["Te", "4i", 0.3335, 0, 0.6676], ["Se", "4i", 0.1696, 0, 0.0714], ["Se", "4i", 0.1643, 0, 0.598], ["Se", "4i", 0.496, 0, 0.2605]], "relaxed_in": "r²SCAN+rVV10", "starting_structure": "a calculated one from the Alexandria database"}, "values": {"sites": {"Sb": {"Vzz_1e21_V_per_m2": 2.1, "asymmetry": 0.72, "Vzz_axis": "at 63° to its shortest bond (to Se)", "isotope": "121Sb", "quadrupole_coupling_size_MHz": 27.5, "highest_NQR_line_MHz": 7.63}, "Te": {"Vzz_1e21_V_per_m2": 3.33, "asymmetry": 0.2}, "Se1": {"Vzz_1e21_V_per_m2": -5.83, "asymmetry": 0.53}, "Se2": {"Vzz_1e21_V_per_m2": -3.33, "asymmetry": 0.67}, "Se3": {"Vzz_1e21_V_per_m2": 3.1, "asymmetry": 0.95}}}, "ground_state": {"method": "r²SCAN+rVV10", "program": "dft", "energy_above_hull_meV_per_atom": 35, "magnetic_order": "none"}, "notes_on_the_results": {"notes": ["By Löwdin's projections, Sb's p orbital along the axis of Vzz holds 0.82 electrons, and the two across it 0.86 each on average. These counts move charge from anions to cations, so they compare only between sites with like neighbours, and to about 0.03 electron. In our tests an imbalance of under 0.2 electron followed the gradient poorly.", "At Te, Se1, Se2 and Se3, a coarser mesh of k-points may change the gradient by up to a quarter, or by 0.04 × 10²¹ V/m² where it is small.", "Where the asymmetry is near 1, Vzz's sign and axis say little."]}, "run_times": {"this_property": ["r²SCAN+rVV10 single point with electric field gradients, 2 runs (9 atoms): 23 s (972 k-points) and 28 s (1,728 k-points) on 16 vCPUs (AMD EPYC).", "r²SCAN+rVV10 single point (9 atoms, 392 k-points): 19 s on 16 vCPUs (AMD EPYC).", "Together these used 19 vCPU-minutes."]}}